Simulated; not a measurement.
{"formula": "In2BiAs", "space_group": "I-42d", "property": "Raman spectrum", "method": {"name": "harmonic modes at Γ, from force constants by displacements in r²SCAN+rVV10", "program": "The DFT code, with our own scripts for the modes and their symmetries", "known_error": "In our tests on 8 metals, half of 23 measured Raman lines were met within 2.1%, but three were 13 to 15% off."}, "notes": ["Only a few kinds of bond are examined in naming a mode's motion, so it may also stretch others.", "The lines' areas aren't calculated.", "The k-points can move a metal's low modes far: in our tests a denser mesh raised one by half in one metal, and made a large imaginary one real in another.", "The vibrations are calculated without spin–orbit coupling, which can shift them with such heavy atoms."], "caution": "Some of these results are doubtful; see the notes after them.", "structure": {"cell": {"a": 6.406, "c": 12.705}, "sites": [["In", "8d", 0.2818, 0.25, 0.125], ["Bi", "4a", 0, 0, 0], ["As", "4b", 0, 0, 0.5]], "relaxed_in": "r²SCAN+rVV10", "starting_structure": "a calculated one from the Alexandria database"}, "values": {"lines_allowed_by_symmetry": 13, "strongest_line_cm-1": null, "strongest_line_percent_of_area": null, "strongest_line_efficiency_1e-9_per_cm_per_sr": null, "total_efficiency_1e-9_per_cm_per_sr": null, "lines": [{"frequency_cm-1": 31, "symmetry": "E", "kinetic_energy_and_motion": "In 48%, Bi 47%"}, {"frequency_cm-1": 51, "symmetry": "E", "kinetic_energy_and_motion": "In 67%, As 24%"}, {"frequency_cm-1": 52, "symmetry": "B1", "kinetic_energy_and_motion": "Bi 51%, In 43%"}, {"frequency_cm-1": 55, "symmetry": "B2", "kinetic_energy_and_motion": "In 56%, Bi 23%, As 21%"}, {"frequency_cm-1": 125, "symmetry": "E", "kinetic_energy_and_motion": "Bi 54%, In 24%, As 21%"}, {"frequency_cm-1": 132, "symmetry": "B1", "kinetic_energy_and_motion": "Bi 48%, In 39%"}, {"frequency_cm-1": 135, "symmetry": "A1", "kinetic_energy_and_motion": "In 100%"}, {"frequency_cm-1": 148, "symmetry": "E", "kinetic_energy_and_motion": "In 54%, Bi 46%"}, {"frequency_cm-1": 148, "symmetry": "B2", "kinetic_energy_and_motion": "In 64%, Bi 36%"}, {"frequency_cm-1": 190, "symmetry": "E", "kinetic_energy_and_motion": "As 68%, In 30%; stretches In–As"}, {"frequency_cm-1": 198, "symmetry": "B1", "kinetic_energy_and_motion": "As 81%, In 18%; stretches In–As"}, {"frequency_cm-1": 210, "symmetry": "B2", "kinetic_energy_and_motion": "As 65%, In 35%; stretches In–As"}, {"frequency_cm-1": 212, "symmetry": "E", "kinetic_energy_and_motion": "As 68%, In 32%; stretches In–As"}], "optical_modes_by_where_symmetry_allows_them": {"Raman": "A1 + 3B1", "Raman and infrared": "3B2 + 6E", "neither Raman nor infrared": "2A2"}}, "ground_state": {"method": "r²SCAN+rVV10", "program": "dft", "energy_above_hull_meV_per_atom": 20, "magnetic_order": "none"}, "notes_on_the_results": {"notes": ["In r²SCAN+rVV10 the crystal has no gap, so any laser would be in resonance.", "A separate calculation of its harmonic spectrum, by frozen waves, found no imaginary mode at its own wavevectors.", "The remaining notes are on the crystal's structure and ground state.", "The ground state's bands, in r²SCAN+rVV10, touch or overlap only slightly, and that functional can close a real gap."]}, "run_times": {"this_property": ["r²SCAN+rVV10 finite-difference Γ-point phonons with their ground state (8 atoms, 392 k-points): 7.9 min on 16 vCPUs (Intel Xeon)."]}}